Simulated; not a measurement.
{"series": "Permittivity and gap: rutile TiO₂ with 2 M for Ti and 2 F for O in 8 formula units, in the lowest arrangement found, stress-free", "what_changes": "M", "about": "These values are gathered from the members' own records, and the series may have further members that aren't given here. A pair of members is compared in the methods that have both. The methods disagree on it if two put it in opposite orders, each by more than any stated margin, and it's otherwise too close to tell if one is within that margin. Signs are counted likewise. A percentage is null where the mean size is within the margin. Agreement between methods doesn't show that they're right.", "quantities": [{"quantity": "1000 over the mean static permittivity", "methods_and_checks": ["DFT in VASP at 0 K, in small ordered cells, from structures that the learned potential PET-MAD proposed. Each functional has its own relaxations. A ferroelectric cell's permittivity is that of one frozen domain. So a dopant or strain that makes it more polar can lower it here, and yet raise it at room temperature, by bringing the Curie point nearer. No such permittivity has a check against measurements. Of the checks against measurements that bear on such cells, r²SCAN+rVV10 passed 1 and missed 3, as the members' records say. It missed the check of changes with doping and alloying. A doped cell is one arrangement in one shape of cell, either of which can decide the sign of a change. Undoped rutile TiO₂ is much too soft here. Its permittivity in r²SCAN+rVV10 is about 270 along a and 440 along c, against a measured 90 and 167 at room temperature, and 115 and 251 at 4 K (Samara and Peercy). So it probably turns polar too readily with strain or dopants. In PBEsol even the stress-free crystal distorts, by its vibration at (½, ½, ¼), which the real one doesn't."], "members": [{"member": "Al", "note": "By formal charges, its ions' shifts give a polarisation in µC/cm² of 5.4 in r²SCAN+rVV10, 5.7 in PBEsol and 5.7 in the LDA.", "r²SCAN+rVV10": 20.2, "PBEsol": 17.8, "LDA": 19.4}, {"member": "In", "note": "As the cell repeats, its added In atoms form endless sheets of sites under 4.7 Å apart. By formal charges, its ions' shifts give a polarisation in µC/cm² of 6.1 in r²SCAN+rVV10, 7.9 in PBEsol and 6.4 in the LDA.", "r²SCAN+rVV10": 18.8, "PBEsol": 18.0, "LDA": 20.6}, {"member": "La", "note": "By formal charges, its ions' shifts give a polarisation in µC/cm² of 19.2 in r²SCAN+rVV10, 6.3 in PBEsol and 6.4 in the LDA. The rutile cell ends in another form in r²SCAN+rVV10 than in PBEsol and the LDA, so their values are for different structures, in which some distances differ by about 0.9 Å or more, even at one volume. Its own record lists a doubt.", "r²SCAN+rVV10": 39.0, "PBEsol": 28.9, "LDA": 33.4}, {"member": "Sc", "note": "As the cell repeats, its added Sc atoms form endless rows of sites under 4.7 Å apart. By formal charges, its ions' shifts give a polarisation in µC/cm² of 15.6 in r²SCAN+rVV10, 17 in PBEsol and 15.6 in the LDA. Its own record lists a doubt.", "r²SCAN+rVV10": 15.8, "PBEsol": 15.2, "LDA": 17.1}, {"member": "Y", "note": "As the cell repeats, its added Y atoms form endless sheets of sites under 4.7 Å apart, with the arrangement that is lowest in r²SCAN+rVV10 and the LDA. By formal charges, its ions' shifts give a polarisation in µC/cm² of 6.1 in r²SCAN+rVV10, 6.5 in PBEsol and 6.2 in the LDA. The rutile cell ends in another form in PBEsol than in r²SCAN+rVV10 and the LDA, so their values are for different structures, in which some distances differ by about 1.8 Å or more, even at one volume. Its own record lists a doubt.", "r²SCAN+rVV10": 21.5, "PBEsol": 31.9, "LDA": 23.9}], "agreement": {"margin": 0.4, "all methods": {"on_each_member's_sign": {"agree": 5, "disagree": 0}, "on_each_pair's_order": {"agree": 8, "disagree": 2}}, "PBEsol against r²SCAN+rVV10": {"on_each_member's_sign": {"agree": 5, "disagree": 0}, "on_each_pair's_order": {"agree": 8, "disagree": 1, "too_close_to_tell": 1}, "mean_difference": -0.7, "mean_absolute_difference_as_percent_of_the_mean_size": 21.1, "mean_absolute_difference_in_changes_between_members_as_percent_of_their_mean_size": 87.2}, "LDA against r²SCAN+rVV10": {"on_each_member's_sign": {"agree": 5, "disagree": 0}, "on_each_pair's_order": {"agree": 9, "disagree": 1}, "mean_difference": -0.18, "mean_absolute_difference_as_percent_of_the_mean_size": 10.3, "mean_absolute_difference_in_changes_between_members_as_percent_of_their_mean_size": 37.9}}}, {"quantity": "the permittivity between fields of ±1 MV/cm along the most polarisable axis", "methods_and_checks": ["DFT in VASP at 0 K, in small ordered cells, from structures that the learned potential PET-MAD proposed. Each functional has its own relaxations. Of the checks against measurements that bear on such cells, r²SCAN+rVV10 passed none and missed 1, as the members' records say. A doped cell is one arrangement in one shape of cell, either of which can decide the sign of a change."], "members": [{"member": "Al", "r²SCAN+rVV10": 64.8, "PBEsol": 77.4, "LDA": 66.6}, {"member": "In", "note": "As the cell repeats, its added In atoms form endless sheets of sites under 4.7 Å apart.", "r²SCAN+rVV10": 58.9, "PBEsol": 61.5, "LDA": 53.5}, {"member": "La", "note": "The rutile cell ends in another form in r²SCAN+rVV10 than in PBEsol and the LDA, so their values are for different structures, in which some distances differ by about 0.9 Å or more, even at one volume. Its own record lists a doubt.", "r²SCAN+rVV10": 26.7, "PBEsol": 46.3, "LDA": 39.4}, {"member": "Sc", "note": "As the cell repeats, its added Sc atoms form endless rows of sites under 4.7 Å apart. Its own record lists a doubt.", "r²SCAN+rVV10": 74.2, "PBEsol": 76.7, "LDA": 65.3}, {"member": "Y", "note": "As the cell repeats, its added Y atoms form endless sheets of sites under 4.7 Å apart, with the arrangement that is lowest in r²SCAN+rVV10 and the LDA. The rutile cell ends in another form in PBEsol than in r²SCAN+rVV10 and the LDA, so their values are for different structures, in which some distances differ by about 1.8 Å or more, even at one volume. Its own record lists a doubt.", "r²SCAN+rVV10": 51.2, "PBEsol": 42.3, "LDA": 45.7}], "agreement": {"margin": 2.0, "all methods": {"on_each_member's_sign": {"agree": 5, "disagree": 0}, "on_each_pair's_order": {"agree": 8, "disagree": 1, "too_close_to_tell": 1}}, "PBEsol against r²SCAN+rVV10": {"on_each_member's_sign": {"agree": 5, "disagree": 0}, "on_each_pair's_order": {"agree": 8, "disagree": 1, "too_close_to_tell": 1}, "mean_difference": 5.68, "mean_absolute_difference_as_percent_of_the_mean_size": 16.8, "mean_absolute_difference_in_changes_between_members_as_percent_of_their_mean_size": 61.8}, "LDA against r²SCAN+rVV10": {"on_each_member's_sign": {"agree": 5, "disagree": 0}, "on_each_pair's_order": {"agree": 9, "disagree": 0, "too_close_to_tell": 1}, "mean_difference": -1.06, "mean_absolute_difference_as_percent_of_the_mean_size": 12.4, "mean_absolute_difference_in_changes_between_members_as_percent_of_their_mean_size": 46.5}}}, {"quantity": "the gap, in eV", "methods_and_checks": ["DFT in VASP at 0 K, in small ordered cells, from structures that the learned potential PET-MAD proposed. Each functional has its own relaxations, but for the hybrids and any G₀W₀, which are on the r²SCAN+rVV10 structures. Of the checks against measurements that bear on such cells, HSE06 passed 1 and missed none, as the members' records say. A doped cell is one arrangement in one shape of cell, either of which can decide the sign of a change."], "members": [{"member": "Al", "r²SCAN+rVV10": 2.62, "PBEsol": 2.25, "LDA": 2.21, "HSE06": 3.88, "dielectric-dependent hybrid": 3.9}, {"member": "In", "note": "As the cell repeats, its added In atoms form endless sheets of sites under 4.7 Å apart.", "r²SCAN+rVV10": 2.57, "PBEsol": 2.13, "LDA": 2.11, "HSE06": 3.83, "dielectric-dependent hybrid": 3.75}, {"member": "La", "note": "The rutile cell ends in another form in r²SCAN+rVV10 than in PBEsol and the LDA, so their values are for different structures, in which some distances differ by about 0.9 Å or more, even at one volume. Its own record lists a doubt.", "r²SCAN+rVV10": 3.08, "PBEsol": 2.72, "LDA": 2.7, "HSE06": 4.27, "dielectric-dependent hybrid": 4.52}, {"member": "Sc", "note": "As the cell repeats, its added Sc atoms form endless rows of sites under 4.7 Å apart. Its own record lists a doubt.", "r²SCAN+rVV10": 2.69, "PBEsol": 2.34, "LDA": 2.29, "HSE06": 3.9, "dielectric-dependent hybrid": 3.84}, {"member": "Y", "note": "As the cell repeats, its added Y atoms form endless sheets of sites under 4.7 Å apart, with the arrangement that is lowest in r²SCAN+rVV10 and the LDA. The rutile cell ends in another form in PBEsol than in r²SCAN+rVV10 and the LDA, so their values are for different structures, in which some distances differ by about 1.8 Å or more, even at one volume. Its own record lists a doubt.", "r²SCAN+rVV10": 2.66, "PBEsol": 2.77, "LDA": 2.28, "HSE06": 3.93, "dielectric-dependent hybrid": 3.94}], "agreement": {"margin": 0.02, "all methods": {"on_each_member's_sign": {"agree": 5, "disagree": 0}, "on_each_pair's_order": {"agree": 7, "disagree": 3}}, "PBEsol against r²SCAN+rVV10": {"on_each_member's_sign": {"agree": 5, "disagree": 0}, "on_each_pair's_order": {"agree": 8, "disagree": 2}, "mean_difference": -0.282, "mean_absolute_difference_as_percent_of_the_mean_size": 12.0, "mean_absolute_difference_in_changes_between_members_as_percent_of_their_mean_size": 102.8}, "LDA against r²SCAN+rVV10": {"on_each_member's_sign": {"agree": 5, "disagree": 0}, "on_each_pair's_order": {"agree": 9, "disagree": 0, "too_close_to_tell": 1}, "mean_difference": -0.406, "mean_absolute_difference_as_percent_of_the_mean_size": 14.9, "mean_absolute_difference_in_changes_between_members_as_percent_of_their_mean_size": 17.4}, "HSE06 against r²SCAN+rVV10": {"on_each_member's_sign": {"agree": 5, "disagree": 0}, "on_each_pair's_order": {"agree": 8, "disagree": 1, "too_close_to_tell": 1}, "mean_difference": 1.24, "mean_absolute_difference_as_percent_of_the_mean_size": 45.4, "mean_absolute_difference_in_changes_between_members_as_percent_of_their_mean_size": 19.3}, "dielectric-dependent hybrid against r²SCAN+rVV10": {"on_each_member's_sign": {"agree": 5, "disagree": 0}, "on_each_pair's_order": {"agree": 8, "disagree": 2}, "mean_difference": 1.27, "mean_absolute_difference_as_percent_of_the_mean_size": 46.5, "mean_absolute_difference_in_changes_between_members_as_percent_of_their_mean_size": 62.4}}}]}